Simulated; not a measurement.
{"formula": "Hf6Zn5Al", "space_group": "Immm", "property": "electric field gradients and quadrupole couplings", "method": {"name": "r²SCAN", "program": "dft", "known_error": "In our tests on 74 crystals, 83 quadrupole couplings of various elements lay typically 10% from the measured ones, and within 25% four times in five, though small ones can be far off."}, "notes": ["The gradients are for atoms at rest. Vzz is the tensor's principal value of largest size. A coupling is the size of eQVzz/h, for the isotope's tabulated quadrupole moment Q (Stone, IAEA, INDC(NDS)-0833, 2021). A site's number counts its element's sites in the structure's order.", "Spin–orbit coupling is left out, which can move the gradients at and beside Hf. In our tests it moved some heavy elements' by next to nothing, and Bi's in Bi₂Se₃ by over half."], "structure": {"cell": {"a": 4.635, "b": 6.632, "c": 13.911}, "sites": [["Hf", "4g", 0, 0.2456, 0], ["Hf", "8l", 0, 0.2521, 0.332], ["Zn", "2b", 0, 0.5, 0.5], ["Zn", "4i", 0, 0, 0.1673], ["Zn", "4j", 0.5, 0, 0.3342], ["Al", "2c", 0.5, 0.5, 0]], "relaxed_in": "r²SCAN", "starting_structure": "a calculated one from the Alexandria database"}, "values": {"sites": {"Hf1": {"Vzz_1e21_V_per_m2": -0.86, "asymmetry": 0.73, "isotope": "177Hf", "quadrupole_coupling_size_MHz": 70.1, "highest_NQR_line_MHz": 14.2}, "Hf2": {"Vzz_1e21_V_per_m2": 0.98, "asymmetry": 0.71, "isotope": "177Hf", "quadrupole_coupling_size_MHz": 79.9, "highest_NQR_line_MHz": 16.2}, "Zn1": {"Vzz_1e21_V_per_m2": 1.74, "asymmetry": 0.26, "isotope": "67Zn", "quadrupole_coupling_size_MHz": 5.14, "highest_NQR_line_MHz": 1.52}, "Zn2": {"Vzz_1e21_V_per_m2": -0.09, "asymmetry": 0.26, "isotope": "67Zn", "quadrupole_coupling_size_MHz": 0.265, "highest_NQR_line_MHz": 0.078}, "Zn3": {"Vzz_1e21_V_per_m2": -0.82, "asymmetry": 0.12, "isotope": "67Zn", "quadrupole_coupling_size_MHz": 2.42, "highest_NQR_line_MHz": 0.725}, "Al": {"Vzz_1e21_V_per_m2": -0.14, "asymmetry": 0.66, "Vzz_axis": "along b", "isotope": "27Al", "quadrupole_coupling_size_MHz": 0.508, "highest_NQR_line_MHz": 0.142}}}, "ground_state": {"method": "r²SCAN", "program": "dft", "energy_above_hull_meV_per_atom": 49, "magnetic_order": "none"}, "notes_on_the_results": {"notes": ["By Löwdin's projections, Al's p orbital along the axis of Vzz holds 0.94 electrons, and the two across it 0.96 each on average. These counts move charge from anions to cations, so they compare only between sites with like neighbours, and to about 0.03 electron. In our tests an imbalance of under 0.2 electron followed the gradient poorly.", "At Hf1, Hf2, Zn1, Zn2 and Zn3, a coarser mesh of k-points may change the gradient by up to a quarter, or by 0.04 × 10²¹ V/m² where it is small."]}, "run_times": {"this_property": ["r²SCAN single point with electric field gradients, 2 runs (12 atoms): 24 s (432 k-points) and 26 s (960 k-points) on 16 vCPUs.", "r²SCAN single point (12 atoms, 432 k-points): 14 s on 16 vCPUs (AMD EPYC).", "Together these used 17 vCPU-minutes."]}}